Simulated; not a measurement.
{"formula": "TaNb3Mo", "space_group": "P-1", "property": "plasma frequency and Fermi velocity", "method": {"name": "r²SCAN", "program": "The DFT code and BoltzTraP2 26.3.1", "known_error": "In our tests on 28 metals, its plasma frequencies missed the measured ones by 13% in the median and were mostly too high, most of all in the magnets Fe and FeSn, at 1.7 and 2.6 times the measured."}, "notes": ["The sums over the Fermi surface are at 300 K, without spin–orbit coupling. The plasma frequency is Drude's, unscreened. All electrons are taken to have one mean free path λ, which isn't calculated. Correlations that make electrons heavier are left out."], "caution": "Some of these results are doubtful; see the notes after them.", "structure": {"cell": {"a": 5.445, "b": 5.435, "c": 6.479, "alpha": 72.8, "beta": 72.79, "gamma": 84.63}, "sites": [["Ta", "2i", 0.1969, 0.6134, 0.2969], ["Nb", "2i", 0.2018, 0.6095, 0.798], ["Nb", "2i", 0.3858, 0.1983, 0.6038], ["Nb", "2i", 0.3872, 0.1951, 0.1045], ["Mo", "1a", 0, 0, 0], ["Mo", "1b", 0, 0, 0.5]], "relaxed_in": "r²SCAN", "starting_structure": "a calculated one from the Alexandria database"}, "values": {"plasma_frequency_eV": 6.35, "rms_fermi_velocity_1e5_m_per_s": 4.9, "resistivity_times_mean_free_path_1e-16_ohm_m2": 6.44, "lowest_plasma_frequency_eV": 5.56, "highest_plasma_frequency_eV": 7.44, "resistivity_times_mean_free_path_along_best_axis_1e-16_ohm_m2": 4.67, "resistivity_times_mean_free_path_along_worst_axis_1e-16_ohm_m2": 8.47}, "ground_state": {"method": "r²SCAN", "program": "dft", "energy_above_hull_meV_per_atom": 16, "magnetic_order": "none"}, "notes_on_the_results": {"notes": ["The plasma frequency is 7.44 eV along c, 5.88 at 23° from [110] and 5.56 along [1−10], with a root mean square of 6.35. On their own k-mesh, these sums have 1.12 states per eV and atom at the Fermi level.", "The resistivity times λ is 4.67 × 10⁻¹⁶ Ω m² along c, 7.47 at 23° from [110] and 8.47 at 2° from [1−10], with a harmonic mean of 6.44.", "A check of the slopes at some points suggests that the interpolation makes the plasma frequency about 4% too low."]}, "run_times": {"this_property": ["r²SCAN single point with band energies, 24 runs (10 atoms, 245 k-points): from 14 s (bands at 244 k-points) to 40 s (bands at 1,296 k-points) on 16 vCPUs (AMD EPYC), summing to 12 min.", "BoltzTraP2, band interpolation and Boltzmann transport, 3 runs (10 atoms, 11 bands): from 7 s (244 irreducible k-points) to 26 s (1,735 irreducible k-points) on 4 vCPUs (AMD EPYC), summing to 42 s.", "BoltzTraP2, band interpolation and Boltzmann transport, 2 runs (10 atoms, 11 bands): 2.2 min (5,313 irreducible k-points) and 13 min (15,556 irreducible k-points) on 32 vCPUs.", "Together these used 11 vCPU-hours."]}}